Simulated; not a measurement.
{"formula": "MgAs4", "space_group": "P4_12_12", "property": "Seebeck coefficient against doping and temperature", "of": {"carriers": "electrons"}, "method": {"name": "Boltzmann equation at a constant relaxation time, on HSE06's bands with spin–orbit coupling, as our own script fitted them to its levels and r²SCAN's", "program": "The DFT code and BoltzTraP2 26.3.1", "known_error": "In our only tests with gaps over 1 eV in r²SCAN, on three oxides and TiCoSb, whose gaps reach 2.2 eV, it fell short of all 14 measured coefficients, typically by a third. Our checks add no k-points between the lines that a note describes, so a value can occasionally be off by several times what they show, above all where many bands cross near an edge, as in a supercell."}, "notes": ["Each mass is that of one parabolic band with as many electrons and the same conductivity or Seebeck coefficient.", "The values without an axis are for grains of all orientations side by side.", "While one sign of carrier conducts, the coefficient depends on how the relaxation time changes with energy, and not on its length. The second set of values has scattering in proportion to the density of states, which in doped crystals missed measurements by more, nearly always falling short, and sometimes had the wrong sign.", "Doping only moves the Fermi level in the static crystal's bands, which is crude at 10²¹ per cm³. Phonon drag and polarons are left out, and whether the crystal can be so doped or so heated isn't calculated.", "The remaining notes are on the crystal's structure and ground state.", "The gap in r²SCAN is typically 20 to 30% too narrow, by our tests."], "caution": "Some of these results are doubtful; see the notes after them.", "values": {"net_doping_per_cm3": [1e+18, 1e+19, 1e+20, 1e+21], "seebeck_coefficient_microvolt_per_K": {"300 K": [-580, -382, -188, -52], "600 K": [-656, -458, -262, -96], "900 K": [-706, -510, -313, -138]}, "seebeck_coefficient_with_scattering_by_density_of_states_microvolt_per_K": {"300 K": [-558, -361, -174, -59], "600 K": [-628, -430, -234, -76], "900 K": [-670, -473, -276, -96]}, "seebeck_coefficient_by_axis_microvolt_per_K": {"a": {"300 K": [-578, -380, -191, -62], "600 K": [-670, -472, -277, -104], "900 K": [-719, -523, -326, -141]}, "c": {"300 K": [-584, -385, -184, -4], "600 K": [-624, -425, -225, -57], "900 K": [-666, -470, -273, -125]}}, "conductivity_over_relaxation_time_1e18_per_ohm_m_s": {"300 K": [0.023, 0.23, 2.3, 21], "600 K": [0.023, 0.23, 2.2, 22], "900 K": [0.022, 0.22, 2.2, 22]}, "conductivity_over_relaxation_time_by_axis_1e18_per_ohm_m_s": {"a": {"300 K": [0.023, 0.23, 2.2, 27], "600 K": [0.024, 0.24, 2.4, 27], "900 K": [0.025, 0.25, 2.5, 27]}, "c": {"300 K": [0.023, 0.23, 2.4, 11], "600 K": [0.02, 0.2, 2.0, 11], "900 K": [0.017, 0.17, 1.6, 12]}}, "undoped_seebeck_coefficient_microvolt_per_K": {"900 K": null}, "undoped_seebeck_coefficient_with_scattering_by_density_of_states_microvolt_per_K": {"900 K": -342}, "undoped_seebeck_coefficient_by_axis_microvolt_per_K": {"a": {"900 K": -158}, "c": {"900 K": null}}, "undoped_conductivity_over_relaxation_time_1e18_per_ohm_m_s": {"900 K": 0.0014}, "undoped_conductivity_over_relaxation_time_by_axis_1e18_per_ohm_m_s": {"a": {"900 K": 0.0015}, "c": {"900 K": 0.0013}}, "undoped_carriers_of_each_sign_per_cm3": {"900 K": 3.4e+16}, "fermi_level_above_the_conduction_band_bottom_eV": {"300 K": [-0.11, -0.05, 0.02, 0.19], "600 K": [-0.27, -0.15, -0.02, 0.19], "900 K": [-0.45, -0.27, -0.09, 0.17]}, "conductivity_mass_in_electron_masses": {"300 K": [1.2, 1.2, 1.2, 1.3], "600 K": [1.3, 1.3, 1.3, 1.3], "900 K": [1.3, 1.3, 1.3, 1.3]}, "seebeck_mass_in_electron_masses": {"300 K": [2.0, 1.9, 1.9, 1.8], "600 K": [1.8, 1.8, 1.7, 1.7], "900 K": [1.8, 1.8, 1.8, 1.8]}, "highest_power_factor_over_relaxation_time_1e10_W_per_m_K2_s": {"300 K": 8.3, "600 K": 21, "900 K": 42}, "doping_at_that_power_factor_per_cm3": {"300 K": 1e+20, "600 K": 5e+20, "900 K": 1e+21}, "seebeck_coefficient_at_that_power_factor_microvolt_per_K": {"300 K": -158, "600 K": -135, "900 K": -138}, "gap_of_these_bands_eV": 1.45}, "structure": {"cell": {"a": 5.435, "c": 15.895}, "sites": [["Mg", "4a", 0.1974, 0.1974, 0], ["As", "8b", 0.0205, 0.9007, 0.1251], ["As", "8b", 0.0692, 0.676, 0.7975]], "relaxed_in": "r²SCAN", "starting_structure": "a measured one from the Crystallography Open Database"}, "ground_state": {"method": "r²SCAN", "program": "dft", "energy_above_hull_meV_per_atom": 0, "magnetic_order": "none"}, "notes_on_the_results": {"notes": ["The bands are r²SCAN's, corrected by a fit to HSE06's own levels at 36 k-points. Near the edges the fit misses a point that is left out of it by about 4 meV, on average.", "The bands have a gap of 1.45 eV.", "The sums count the calculated bands' states within 1.2 eV of the band edges, with BoltzTraP2's limit on the Fermi function's argument (fd._FD_XMAX) set to 60. For the second set, our script finds the mean squared velocity at each energy in bins of 0.005 meV, on up to eight randomly shifted k-meshes.", "BoltzTraP2 interpolated the bands from 567 k-points that symmetry leaves distinct, and misses further points near the edges by about 2 meV. The crystal's lattice planes lie up to 15.9 Å apart, so each k-point near a band edge was put on a line of 16 across the zone, at right angles to those planes. As a check, the sums were repeated with lines of half as many, and with a Fourier series that is smoother from one line to the next, each time with other random shifts. That changes the given tables of Seebeck coefficients and conductivities by 4% or less, with a coefficient's size taken as at least 86 μV/K and at most 500. Any that it changes by over 5%, or doesn't give, is null, as is an axis's coefficient wherever its conductivity is. So is any mass or power factor that rests on one, or itself changes by over 10%, or whose best doping isn't settled.", "The undoped values hang on the gap, and the coefficient above all on the assumption that electrons and holes have the same relaxation time. At 900 K they hold only for a perfect crystal, since a real one's defects can outnumber so few carriers. At 300 and 600 K so few carriers cross the gap that they aren't given.", "The highest power factor is sought among the dopings of 10¹⁷ to 10²¹ per cm³ that give the coefficient the carriers' own sign, and leave the Fermi level within 0.5 eV of the gap. At 900 K it is still rising at one of those limits."]}, "run_times": {"this_property": ["r²SCAN+SOC single point with band energies, 8 runs (20 atoms, 18 k-points): from 20 s (bands at 6 k-points) to 58 s (bands at 35 k-points) on 16 vCPUs (AMD EPYC), summing to 5.5 min.", "Gaussian-process model of a hybrid's correction to the bands, 3 runs: 1 to 3 s each on 4 vCPUs (Intel Xeon), summing to 6 s.", "HSE06+SOC single point with band energies, 5 runs (20 atoms, 18 k-points, bands at 6 k-points, light settings): 5.3 to 7.7 min each on 16 vCPUs, summing to 31 min.", "r²SCAN+SOC single point with band energies, 8 runs (20 atoms, 18 k-points): from 82 s to 13 min (both of those: bands at 49 k-points) on 16 vCPUs (Intel Xeon), summing to 30 min.", "BoltzTraP2, band interpolation and Boltzmann transport, 3 runs (20 atoms, 40 bands): from 21 s (297 irreducible k-points) to 40 s (567 irreducible k-points) on 4 vCPUs, summing to 96 s.", "Together these used 18 vCPU-hours."]}}